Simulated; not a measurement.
{"formula": "MgGaAlTe3Se", "space_group": "P1", "property": "piezoelectric response", "method": {"name": "r²SCAN+rVV10, from the Berry phases and stresses of strained cells, the Born charges and the vibrations at Γ, at 0 K, with the response to a field in r²SCAN", "program": "dft", "known_error": "In our tests of r²SCAN on three crystals like wurtzite, d₃₃ was 2 to 20% from the measured one, and a soft crystal's coefficients, or those whose electrons' and atoms' parts largely cancel, can be much further off."}, "notes": ["The coefficients are the independent ones of one domain, in Voigt's notation, with x along a and y in the plane of a and b. e is for a held strain, and d for a free crystal. Both change sign in the inverted crystal.", "The values leave out spin–orbit coupling.", "The remaining notes are on the crystal's structure and ground state.", "The gap in r²SCAN+rVV10 is typically 20 to 30% too narrow, by our tests.", "With spin–orbit coupling a gap in r²SCAN+rVV10 is usually too narrow, so it needn't be nearer the real one than the gap without."], "caution": "Some of these results are doubtful; see the notes after them.", "values": {"largest_longitudinal_e_C_per_m2": 0.15, "largest_longitudinal_d_pC_per_N": 3.2, "largest_shear_d_pC_per_N": 6.1, "size_of_hydrostatic_d_pC_per_N": 0.3, "largest_longitudinal_g_mV_m_per_N": 39.2, "largest_thickness_coupling_k2_percent": 0.4, "largest_shear_thickness_coupling_k2_percent": 0.8, "largest_clamped_film_e31f_C_per_m2": 0.15, "largest_harvesting_figure_GPa": 0.26, "e_C_per_m2": {"e11": 0.01, "e12": 0.01, "e13": 0.03, "e14": 0.09, "e15": 0.0, "e16": -0.01, "e21": 0.02, "e22": -0.03, "e23": -0.01, "e24": 0.02, "e25": 0.09, "e26": 0.0, "e31": 0.0, "e32": 0.03, "e33": 0.0, "e34": -0.03, "e35": -0.01, "e36": 0.13}, "d_pC_per_N": {"d11": -0.2, "d12": -0.2, "d13": 0.6, "d14": 3.1, "d15": 0.1, "d16": -0.3, "d21": 1.2, "d22": -1.3, "d23": 0.0, "d24": 0.8, "d25": 3.4, "d26": -0.1, "d31": -0.8, "d32": 0.9, "d33": 0.0, "d34": -1.1, "d35": -0.8, "d36": 5.9}}, "structure": {"cell": {"a": 6.045, "b": 6.12, "c": 7.111, "alpha": 115.19, "beta": 113.92, "gamma": 90.94}, "sites": [["Mg", "1a", 0, 0, 0], ["Ga", "1a", 0.4735, 0.4727, 0.9912], ["Al", "1a", 0.2389, 0.712, 0.4775], ["Te", "1a", 0.0914, 0.5681, 0.7147], ["Te", "1a", 0.5966, 0.1132, 0.7126], ["Te", "1a", 0.8517, 0.858, 0.2654], ["Se", "1a", 0.377, 0.3757, 0.2534]], "relaxed_in": "r²SCAN+rVV10", "starting_structure": "a calculated one from the Open Quantum Materials Database"}, "ground_state": {"method": "r²SCAN+rVV10", "program": "dft", "energy_above_hull_meV_per_atom": 27, "magnetic_order": "none"}, "notes_on_the_results": {"notes": ["Elastic constants, with the atoms free and no field: C₁₁ = 49.8, C₁₂ = 22.0, C₁₃ = 29.0, C₂₂ = 49.3, C₂₃ = 28.7, C₃₃ = 47.5, C₄₄ = 27.7, C₅₅ = 27.7 and C₆₆ = 22.8 GPa, among others.", "The longitudinal e is largest in size along (x, y, z) = (−0.49, −0.63, 0.60), at +0.15 C/m². Of that, −0.50 comes from the electrons with the atoms held, and +0.65 from the atoms' shifts.", "A plate's most nearly longitudinal thickness vibration has a coupling k² of up to 0.4%, with the plate's normal along (x, y, z) = (−0.43, −0.67, 0.60). Along it, the static permittivity with the cell held is 9.1, and the stiffness against stretching is 67 GPa. A shear thickness vibration's k² is up to 0.8%, with the normal along (x, y, z) = (−0.68, −0.07, 0.73). Its motion is along (x, y, z) = (0.01, 1.00, 0.08), with an e of 0.13 C/m² in size and a stiffness at zero field of 25.4 GPa. The static permittivity along that normal is 9.4.", "In a film that its substrate holds in the plane, the transverse coefficient e₃₁,f, which is the charge on its faces for a stretch in the plane, is up to 0.15 C/m² in size, with the film's normal along (x, y, z) = (0.04, 0.04, 1.00). With that normal, e₃₁,f is +0.15 C/m² for a stretch along (x, y, z) = (0.66, 0.75, −0.06), against −0.12 for one across that. Of the +0.15, −0.44 comes from the electrons with the atoms held, and +0.59 from the atoms' shifts. The harvesting figure e₃₁,f²/ε is up to 0.26 GPa, with the normal along (x, y, z) = (0.04, 0.04, 1.00), where the film's relative permittivity is 9.5.", "In size, the largest longitudinal d is 3.2 pC/N, along (x, y, z) = (−0.44, −0.69, 0.57). The largest voltage coefficient g of a plate with electrodes on its faces, which is d over the free crystal's permittivity, both along its normal, is 39.2 mV m/N, along (x, y, z) = (−0.45, −0.70, 0.56). The largest shear coefficient of any cut is 6.1 pC/N in size, with the field along (x, y, z) = (0.03, 0.00, 1.00), and the shear in the plane normal to the field. The hydrostatic coefficient, which is the polarisation that an equal pressure on all sides gives, is 0.3 pC/N in size.", "The electrons' and the atoms' parts largely cancel, so e and the figures that follow from it are rough.", "A run warned that its k-mesh is coarse for the Berry phase, since the states at two neighbouring points overlap by only 0.79. So e and the figures that follow from it may be off, by an amount that we haven't tested."]}, "run_times": {"this_property": ["r²SCAN+rVV10 finite-difference Γ-point phonons with their ground state (7 atoms, 96 k-points): 75 s on 16 vCPUs (AMD EPYC).", "r²SCAN DFPT permittivity and Born charges with their ground state (7 atoms, 96 k-points, further k-points of its own for the field's response): 50 s on 16 vCPUs (AMD EPYC).", "r²SCAN+rVV10 single point with Berry-phase polarisation, 13 runs (7 atoms, 4×4×4 k-mesh): 13 to 26 s each on 4 vCPUs, summing to 4.1 min.", "Together these used 50 vCPU-minutes."]}}